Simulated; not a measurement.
{"formula": "Bi4Te3", "space_group": "R-3m", "property": "Bader charges", "method": {"name": "r²SCAN+rVV10, with Bader's analysis of the density", "program": "our DFT code", "known_error": "In our tests on over 100 crystals, our DFT code's and VASP's mean charges of an element differed by 0.01 e in the median, and by about 0.3 e at most, in perchlorates, where our DFT code's match a calculation with all the electrons."}, "notes": ["Sites are numbered by element in the order of the structure's list, and are given only where an element's atoms differ by 0.05 e or more.", "A Bader charge is not an oxidation state: in a salt it's usually smaller, and in an alloy it also counts how the atoms share the space.", "Our own script averages the atoms' charges, and gives any maximum of the density on a bond between two like atoms of a non-metal or metalloid to those atoms.", "Electrons between the atoms, as in an electride, count as an atom's unless the density has a maximum there.", "The values leave out spin–orbit coupling.", "The remaining notes are on the crystal's structure and ground state.", "A crystal with this formula and space group has been made, but this one began from another, predicted structure, and needn't have the same arrangement of atoms."], "caution": "The crystal's structure or ground state is in some doubt; see the notes after the results.", "structure": {"cell": {"a": 4.438, "c": 86.338}, "sites": [["Bi", "6c", 0, 0, 0.0339], ["Bi", "6c", 0, 0, 0.2497], ["Bi", "6c", 0, 0, 0.3186], ["Bi", "6c", 0, 0, 0.4635], ["Te", "6c", 0, 0, 0.1067], ["Te", "6c", 0, 0, 0.1836], ["Te", "6c", 0, 0, 0.3972]], "relaxed_in": "r²SCAN+rVV10", "starting_structure": "a guess, made by putting other elements into another crystal's structure, and relaxing or resizing it with learned potentials"}, "values": {"mean_charges_e": {"Bi": 0.39, "Te": -0.53}, "charges_of_unlike_sites_e": {"Bi1": 0.09, "Bi2": 0.74, "Bi3": -0.02, "Bi4": 0.76, "Te1": -0.66, "Te2": -0.43, "Te3": -0.48}, "mean_basin_volumes_Å3": {"Bi": 31.7, "Te": 39.6}}, "ground_state": {"method": "r²SCAN+rVV10", "program": "our DFT code", "energy_above_hull_meV_per_atom": 9, "magnetic_order": "none"}, "notes_on_the_results": {"notes": ["The remaining notes are on the crystal's structure and ground state.", "The crystal lies 9 meV per atom above another structure of this formula, a measured one (COD 9011203) in space group R-3m too but with its atoms arranged differently.", "The ground state's bands, in r²SCAN+rVV10, touch or overlap only slightly, and that functional can close a real gap.", "Spin–orbit coupling takes the ground state's density of states at the Fermi level from 0.04 to 0.07 per eV per atom."]}, "run_times": {"this_property": ["Our DFT code, r²SCAN+rVV10 single point with Bader charges (14 atoms, 256 k-points): 27 s on 16 vCPUs (AMD EPYC)."]}}